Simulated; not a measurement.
{"formula": "ScMgAu4Al2", "space_group": "R-3m", "property": "orbital make-up of the electronic states", "method": {"name": "r²SCAN, with Löwdin's projections of the states", "program": "our DFT code", "known_error": "In our tests on 61 crystals, our DFT code and VASP agreed within 0.05 eV on a centre and 1 point on a share nine times in ten, but another choice of orbitals often changes a share by 10 to 60% of itself, and typically moves a centre by 0.1 eV, or by 0.3 for an early metal's d and 0.7 for a metal's p."}, "notes": ["Our DFT code projects the states on free atoms' orbitals, made orthogonal by Löwdin's method, and our own script averages over energy, so counts and shares are approximate.", "A shell's centre is the mean energy of the middle 80% of its filled states, over all its element's atoms, and its marks are the means around their 10% and 90% points. Its count includes its share of the bonds, so a formally empty shell has one too.", "Energies are from the Fermi level, and states are counted down to −12 eV, or −17 for Sc 3d and Al 3p. A shell may have gaps between its marks, so its centre is a mean and needn't be a level. Weight in a distant band can pull a mark far out, and the centre too.", "Densities of states are of both spins, and are converged to about 5%, except beside narrow peaks and in dips. Those at the Fermi level are averaged over about 0.1 eV, so beside a steep edge they take in its tail.", "The rest of the states lies in shells that aren't named, such as most elements' outer s, or in no orbital, as between the atoms. Most metals' empty p shells aren't projected on, so their neighbours' counts and shares take in part of that weight.", "The d shell of Sc is wide enough to take in part of the neighbours' states, so its weight in the filled states and at the Fermi level can be too high.", "These states are calculated without spin–orbit coupling, which would split Au 5d."], "structure": {"cell": {"a": 4.548, "c": 22.97}, "sites": [["Sc", "3a", 0, 0, 0], ["Mg", "3b", 0, 0, 0.5], ["Au", "6c", 0, 0, 0.1258], ["Au", "6c", 0, 0, 0.3809], ["Al", "6c", 0, 0, 0.2507]], "relaxed_in": "r²SCAN", "starting_structure": "a calculated one from the Alexandria database"}, "values": {"filled_shells": {"Sc 3d": {"electrons_per_atom": 2.0, "centre_eV": -2.66, "lower_mark_eV": -6.6, "upper_mark_eV": -0.2}, "Au 5d": {"electrons_per_atom": 9.7, "centre_eV": -5.41, "lower_mark_eV": -6.6, "upper_mark_eV": -3.9}, "Al 3p": {"electrons_per_atom": 2.8, "centre_eV": -3.85, "lower_mark_eV": -7.4, "upper_mark_eV": -0.6}}, "states_at_the_fermi_level_per_eV_per_atom": 0.37, "mean_states_per_eV_per_atom_in_ranges_from_the_fermi_level": {"−1.5 to 0 eV": 0.34, "−0.3 to 0 eV": 0.35, "0 to 0.3 eV": 0.36, "0 to 1.5 eV": 0.32}, "shares_at_the_fermi_level_percent": {"Al 3p": 31, "Sc 3d": 30, "Au 5d": 12, "the rest": 27}, "states_at_the_fermi_level_per_eV_per_atom_of_its_element": {"Sc 3d": 0.88, "Au 5d": 0.087, "Al 3p": 0.46}}, "ground_state": {"method": "r²SCAN", "program": "our DFT code", "energy_above_hull_meV_per_atom": 64, "magnetic_order": "none"}, "notes_on_the_results": {"notes": ["Within 1.5 eV of the Fermi level the density of states, per eV and atom and averaged over about 0.1 eV, is highest (0.44) at the upper end of that range. Within 1.5 eV of the Fermi level it is lowest (0.26) at +1.10 eV."]}, "run_times": {"this_property": ["Our DFT code, r²SCAN single point with density of states (8 atoms, 9×9×9 k-mesh, 17×17×17 k-mesh for the density of states): 34 s on 16 vCPUs (AMD EPYC)."]}}